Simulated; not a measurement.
{"formula": "Ag7Te2S2", "space_group": "C2/m", "property": "relaxed structure and formation energy", "method": {"name": "r²SCAN", "program": "dft", "known_error": "On compounds other than oxides and halides in our tests, it missed measured formation enthalpies by 0.06 eV per atom and volumes by 1.6% on average. Its competing phases and elements may have used any of our builds. Put on one zero, their energies agreed within 0.13 meV per atom in nine of ten, but about one magnetic run in fifty ended in another state."}, "notes": ["The values with spin–orbit coupling rest on a further run, with no atom moved. All the others leave it out.", "The hull is built from a list of measured and predicted phases of these elements, in the same method. Most of those were relaxed by a learned potential and then loosely by DFT, which in a few left the potential's cell as it was.", "In our tests the cohesive energies of 22 transition metals missed by 0.4 eV per atom on average, and a compound carries its elements' errors in proportion.", "The states at the Fermi level are averaged over about 0.1 eV.", "A label such as Ag1 counts that element's sites, in the structure's order.", "The formation energy is relative to fcc Ag, trigonal Te and orthorhombic S₈.", "Our list of phases has no other structure of this formula, so none was compared."], "structure": {"cell": {"a": 9.743, "b": 13.404, "c": 4.163, "beta": 111.05}, "sites": [["Ag", "2a", 0, 0, 0], ["Ag", "4i", 0.3964, 0, 0.1885], ["Ag", "8j", 0.2417, 0.3218, 0.2418], ["Te", "4h", 0, 0.3058, 0.5], ["S", "4i", 0.17, 0, 0.6737]], "relaxed_in": "r²SCAN", "before_relaxation": {"source": "a calculated one from the Alexandria database", "space_group": "C2/m", "cell": {"a": 9.774, "b": 13.452, "c": 4.251, "beta": 111.41}, "sites": [["Ag", "2a", 0, 0, 0], ["Ag", "4i", 0.3961, 0, 0.1877], ["Ag", "8j", 0.2395, 0.3221, 0.2403], ["Te", "4h", 0, 0.306, 0.5], ["S", "4i", 0.1684, 0, 0.6811]]}}, "values": {"formation_energy_eV_per_atom": -0.016, "energy_above_hull_meV_per_atom": 95, "cohesive_energy_eV_per_atom": 2.79, "band_gap_eV": 0.0, "states_at_fermi_level_per_eV_per_atom": 0.41, "unenhanced_sommerfeld_coefficient_mJ_per_K2_per_mol_of_atoms": 0.97, "density_g_per_cm3": 7.03, "volume_Å3_per_atom": 23.06, "magnetic_order": "none", "formation_energy_with_spin_orbit_eV_per_atom": -0.013, "band_gap_with_spin_orbit_eV": 0.0, "states_at_fermi_level_with_spin_orbit_per_eV_per_atom": 0.4, "dimensions_of_bonding": 3, "is_polar": false, "nearest_neighbours_Å": {"Ag–S": 2.46, "Ag–Te": 2.91}, "neighbours": {"Ag1": "4 S (2 at 2.49 and 2 at 2.70 Å) [AgS₄ square, angles 73 to 107°]", "Ag2": "1 S at 2.46 Å, 4 Ag (1 at 2.65, 1 at 2.97 and 2 at 3.00 Å) and 2 Te at 2.92 Å", "Ag3": "1 S at 2.52 Å, 3 Ag (1 at 2.83, 1 at 2.85 and 1 at 3.00 Å) and 3 Te (1 at 2.91, 1 at 2.93 and 1 at 3.15 Å) [AgSTe₃, with angles of 86, 107, 122 and 124°]", "Te": "8 Ag at 2.91 to 3.15 Å", "S": "5 Ag at 2.46 to 2.70 Å"}, "lowest_mixture_of_other_formulas": [{"formula": "Ag2Te", "space_group": "P2_1/c", "share_of_atoms": 0.5, "formation_energy_eV_per_atom": -0.103, "structure_is_from": "our own calculations"}, {"formula": "Ag2S", "space_group": "Cmcm", "share_of_atoms": 0.409, "formation_energy_eV_per_atom": -0.125, "structure_is_from": "the Materials Project"}, {"formula": "Ag2TeS3", "space_group": "Cc", "share_of_atoms": 0.091, "formation_energy_eV_per_atom": -0.09, "structure_is_from": "the Materials Project"}], "energy_above_that_mixture_meV_per_atom": 95}, "notes_on_the_results": {"notes": ["DFT reaches this structure both by itself and after a learned potential has taken the relaxation's first steps. No distortion of lower symmetry was looked for, except any that an order of spins or orbitals brings, so the crystal may be unstable against one.", "Through its 4 S, Ag1 shares edges with 2 Ag, and corners with 12 Ag (Ag–S–Ag 95 to 158°). Through its 2 Te and 1 S, Ag2 shares edges with 3 Ag, and corners with 12 Ag (Ag–S/Te–Ag 84 to 158°). Through its 3 Te and 1 S, Ag3 shares edges with 4 Ag, and corners with 17 Ag (Ag–S/Te–Ag 84 to 172°).", "No lower state came from starting with parallel spins."]}, "run_times": {"relaxation_and_ground_state": ["The learned potential PET-MAD, first guess at the structure, which DFT may not use (11 atoms): 11 s on 4 vCPUs (AMD EPYC).", "r²SCAN single point, 3 runs (11 atoms): from 11 s (45 k-points, spin-polarised) to 17 s (135 k-points, light settings) on 4 vCPUs (AMD EPYC), summing to 41 s.", "r²SCAN single point, 3 runs (11 atoms): from 8 s (135 k-points, spin-polarised, light settings) to 15 s (350 k-points) on 16 vCPUs (Intel Xeon), summing to 36 s.", "r²SCAN relaxation, 3 runs (11 atoms): from 12 s (60 k-points, 4 steps) to 55 s (350 k-points, 5 steps) on 16 vCPUs, summing to 88 s.", "r²SCAN single point with band energies (11 atoms, 192 k-points, bands at 267 k-points): 9 s on 16 vCPUs (AMD EPYC).", "r²SCAN single point with density of states (11 atoms, 90 k-points, 720-point k-mesh for the density of states): 20 s on 16 vCPUs (Intel Xeon).", "r²SCAN+SOC single point with density of states (11 atoms, 90 k-points, 720-point k-mesh for the density of states): 70 s on 16 vCPUs (Intel Xeon).", "Together these used 63 vCPU-minutes."]}}